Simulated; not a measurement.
{"formula": "InGeTe3", "space_group": "R-3", "property": "lattice thermal conductivity", "of": {"temperature_K": 600}, "method": {"name": "the phonons' Boltzmann equation with three-phonon, four-phonon and isotope scattering, and wave-like tunnelling between branches, on forces from r²SCAN+rVV10", "program": "The DFT code, phono3py 4.13 and FourPhonon 1.3, with our own scripts for the force constants", "known_error": "In our test of r²SCAN+rVV10 near 300 K on 14 crystals of layers or chains, and none of molecules, it was typically a factor of 1.4 from the measured value, and mostly too high."}, "notes": ["The crystal is taken as perfectly ordered, and any mixing of its elements on one kind of site, as in a solid solution, would usually lower the conductivity, and greatly if their masses differ widely.", "The conductivity is a mean over directions, for the perfect lattice as it is at 0 K, whether or not that survives to this temperature.", "The force constants were fitted to the forces in 142 randomly displaced supercells, with Born charges found by perturbation theory with r²SCAN.", "Across weak bonds the value is the least sure: in three layered crystals, other random supercells moved it by 11 to 24%, and the ratio of the best direction to the worst by up to 37%.", "The strongest bonds set the cubic forces' share, which says little of a loosely held atom.", "The carriers' medians are weighted by the heat that each mode carries, and that of the free path needn't be the product of the other two. These medians follow whichever modes still carry the heat, so more scattering can raise them.", "The carriers' speed along a direction is only its part that way, and the figures that name no direction are of the mean.", "Branches are counted from the lowest at each wavevector.", "The phonons' mesh has 1,089 wavevectors, and a listed mode's share of the heat is that of all its equivalent wavevectors together. The modes nearest Γ also stand for the longer waves that the mesh misses, so their shares, and those of the lowest frequencies, depend on the mesh.", "Tunnelling between branches is in the conductivity, and is left out of the shares of the heat and of the medians.", "Wavevectors q are in the reciprocal axes of the conventional cell.", "The values leave out spin–orbit coupling.", "The remaining notes are on the crystal's structure and ground state.", "Without spin–orbit coupling, a narrow gap in r²SCAN+rVV10 of a compound of Sb, Te, Hg or Tl can be too wide as well as too narrow.", "With spin–orbit coupling a gap in r²SCAN+rVV10 is usually too narrow, so it needn't be nearer the real one than the gap without."], "caution": "Some of these results are doubtful; see the notes after them.", "values": {"conductivity_W_per_m_K": 0.88, "conductivity_by_axis_W_per_m_K": {"a": 1.1, "b": 1.1, "c": 0.37}, "isotopically_pure_conductivity_W_per_m_K": 0.89, "conductivity_in_100_nm_grains_W_per_m_K": 0.72, "conductivity_by_axis_within_one_100_nm_grain_W_per_m_K": {"a": 0.95, "b": 0.95, "c": 0.26}, "frequency_below_which_heat_is_carried_in_100_nm_grains_cm-1": {"50%": 33, "90%": 61}, "percent_of_heat_by_the_lowest_three_branches_in_100_nm_grains": 64, "lattice_thermal_diffusivity_mm2_per_s": 0.69, "isochoric_heat_capacity_MJ_per_m3_K": 1.29, "heat_carriers": {"median_free_path_nm": 17, "median_speed_km_per_s": 1.7, "median_lifetime_ps": 8.0, "percent_of_heat_capacity_that_carries_half_the_heat": 1.1}, "heat_carriers_along_the_best_direction": {"median_speed_km_per_s": 1.5, "median_lifetime_ps": 6.8, "percent_of_heat_capacity_that_carries_half_the_heat": 0.74}, "heat_carriers_along_the_worst_direction": {"median_speed_km_per_s": 1.1, "median_lifetime_ps": 22, "percent_of_heat_capacity_that_carries_half_the_heat": 0.1}, "frequency_below_which_heat_is_carried_cm-1": {"50%": 30, "90%": 57}, "percent_of_heat_by_frequency_cm-1": {"0 to 10": 5, "10 to 20": 29, "20 to 30": 17, "30 to 40": 17, "40 to 50": 14, "50 to 60": 10, "60 to 70": 4, "over 70": 5}, "percent_of_heat_by_branch": {"1": 20, "2": 23, "3": 27, "4": 12, "5": 5, "6": 5, "7 to 30": 9}, "modes_that_carry_the_most_heat": [{"branch": 3, "at": "q = (1/11, 0, 0)", "equivalent_wavevectors": 6, "frequency_cm-1": 17, "speed_km_per_s": 3.5, "lifetime_ps": 29, "percent_of_heat": 5.6}, {"branch": 2, "at": "q = (1/11, 0, 0)", "equivalent_wavevectors": 6, "frequency_cm-1": 10, "speed_km_per_s": 2.0, "lifetime_ps": 42, "percent_of_heat": 2.8}, {"branch": 3, "at": "q = (0, 1/11, 1/3)", "equivalent_wavevectors": 6, "frequency_cm-1": 19, "speed_km_per_s": 3.1, "lifetime_ps": 18, "percent_of_heat": 2.6}, {"branch": 3, "at": "q = (1/11, 0, 1/3)", "equivalent_wavevectors": 6, "frequency_cm-1": 19, "speed_km_per_s": 3.1, "lifetime_ps": 17, "percent_of_heat": 2.5}, {"branch": 3, "at": "q = (0, 0, 1/3)", "equivalent_wavevectors": 2, "frequency_cm-1": 11, "speed_km_per_s": 2.1, "lifetime_ps": 78, "percent_of_heat": 2.3}, {"branch": 1, "at": "q = (0, 1/11, 1/3)", "equivalent_wavevectors": 6, "frequency_cm-1": 11, "speed_km_per_s": 1.6, "lifetime_ps": 50, "percent_of_heat": 1.9}, {"branch": 3, "at": "q = (2/11, −1/11, 1/3)", "equivalent_wavevectors": 6, "frequency_cm-1": 30, "speed_km_per_s": 3.2, "lifetime_ps": 13, "percent_of_heat": 1.6}, {"branch": 1, "at": "q = (1/11, 0, 1/3)", "equivalent_wavevectors": 6, "frequency_cm-1": 11, "speed_km_per_s": 1.6, "lifetime_ps": 45, "percent_of_heat": 1.6}], "heat_capacity_weighted_anharmonic_linewidth_percent_of_frequency": 6.0, "cubic_forces_at_classical_thermal_displacements_percent_of_harmonic": 27, "four_phonon_percent_of_heat_carrying_phonons_scattering": 12, "tunnelling_percent_of_conductivity": 14}, "structure": {"cell": {"a": 7.144, "c": 21.591}, "sites": [["In", "6c", 0, 0, 0.1664], ["Ge", "6c", 0, 0, 0.4442], ["Te", "18f", 0.0012, 0.348, 0.4119]], "relaxed_in": "r²SCAN+rVV10", "starting_structure": "a calculated one from the Open Quantum Materials Database"}, "ground_state": {"method": "r²SCAN+rVV10", "program": "dft", "energy_above_hull_meV_per_atom": 0, "magnetic_order": "none"}, "notes_on_the_results": {"notes": ["The conductivity would be 13% higher without four-phonon scattering, and 2% lower in the relaxation-time approximation.", "Our own correction for the longest sound waves, which phono3py's mesh samples poorly, gives 9% of the conductivity.", "The grains' walls are taken to scatter every phonon. The conductivity in grains includes 0.12 W/(m K) of tunnelling, which was calculated again with the walls' scattering added to the modes' widths. The values by axis within one grain include tunnelling.", "Tunnelling isn't calculated again for the mean values without four-phonon scattering and with one isotope of each element, but is held at 0.12 W/(m K).", "By the fitted force constants, the lowest optical mode at Γ is 39 cm⁻¹, with 54% of its kinetic energy on Te and 46% on In; and the lowest mode of the waves that double the cell, at q = (0, 0, 3/2), is 19 cm⁻¹, moving the atoms mostly perpendicular to c, with 63% of its kinetic energy on Te, 24% on In and 12% on Ge. Under 40 cm⁻¹ the fit can be off by tens of cm⁻¹, and can hide a weak instability. A mode can be low because its atoms are heavy, so these shares needn't show which atom is held most loosely.", "At 600 K its phonons are strongly damped. Heat then also shifts their frequencies, which is left out, and can change the value by a third or more.", "A separate calculation of its harmonic spectrum, by frozen waves, found no imaginary mode at its own wavevectors."]}, "run_times": {"this_property": ["Drawing of randomly displaced supercells: 1 s on 4 vCPUs (AMD EPYC).", "r²SCAN+rVV10 single point, 122 runs: from 11 s (40 atoms, 6 k-points) to 37 s (50 atoms, 12 k-points) on 16 vCPUs (AMD EPYC), summing to 35 min.", "r²SCAN+rVV10 single point, 24 runs (30 atoms, 6 k-points): 21 to 33 s each on 4 vCPUs (AMD EPYC), summing to 11 min.", "r²SCAN DFPT permittivity and Born charges with their ground state (10 atoms, 81 k-points, 9×9×9 k-mesh for the density and further k-points of its own for the field's response): 2.2 min on 16 vCPUs (AMD EPYC).", "phono3py and FourPhonon, phonon Boltzmann transport with three-phonon scattering and randomly sampled four-phonon processes, after a fit of force constants to given forces (10 atoms, 1,089 three-phonon q-points): 3.8 min on 16 vCPUs (Intel Xeon).", "Together these used 12 vCPU-hours."]}}